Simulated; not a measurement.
{"formula": "Ti6PtSe2", "space_group": "P-62m", "property": "plasma frequency and Fermi velocity", "method": {"name": "r²SCAN", "program": "The DFT code and BoltzTraP2 26.3.1", "known_error": "In our tests on 28 metals, its plasma frequencies missed the measured ones by 13% in the median and were mostly too high, most of all in the magnets Fe and FeSn, at 1.7 and 2.6 times the measured."}, "notes": ["BoltzTraP2 interpolated the bands from 294 irreducible k-points. The sums over the Fermi surface are at 300 K, without spin–orbit coupling. The plasma frequency is Drude's, unscreened. All electrons are taken to have one mean free path λ, which isn't calculated. Correlations that make electrons heavier are left out."], "structure": {"cell": {"a": 6.977, "c": 3.479}, "sites": [["Ti", "3f", 0.4161, 0, 0], ["Ti", "3g", 0.7384, 0, 0.5], ["Pt", "1a", 0, 0, 0], ["Se", "2d", "1/3", "2/3", 0.5]], "relaxed_in": "r²SCAN", "starting_structure": "a calculated one from the Alexandria database"}, "values": {"plasma_frequency_eV": 2.74, "rms_fermi_velocity_1e5_m_per_s": 3.16, "resistivity_times_mean_free_path_1e-16_ohm_m2": 21.3, "lowest_plasma_frequency_eV": 1.62, "highest_plasma_frequency_eV": 4.16, "resistivity_times_mean_free_path_along_best_axis_1e-16_ohm_m2": 9.6, "resistivity_times_mean_free_path_along_worst_axis_1e-16_ohm_m2": 54.7}, "ground_state": {"method": "r²SCAN", "program": "dft", "energy_above_hull_meV_per_atom": 82, "magnetic_order": "none"}, "notes_on_the_results": {"notes": ["The plasma frequency is 1.62 eV in the ab plane and 4.16 along c, with a root mean square of 2.74. On their own k-mesh, these sums have 0.47 states per eV and atom at the Fermi level.", "The resistivity times λ is 54.7 × 10⁻¹⁶ Ω m² in the ab plane and 9.60 along c, with a harmonic mean of 21.3."]}, "run_times": {"this_property": ["r²SCAN single point with band energies, 2 runs (9 atoms, 396 k-points): 29 s (bands at 56 k-points) and 32 s (bands at 140 k-points) on 4 vCPUs (Intel Xeon).", "r²SCAN single point with band energies, 3 runs (9 atoms, 396 k-points): from 10 s (bands at 320 k-points) to 12 s (bands at 294 k-points) on 16 vCPUs (AMD EPYC), summing to 33 s.", "BoltzTraP2, band interpolation and Boltzmann transport, 3 runs (9 atoms, 9 bands): from 4 s (56 irreducible k-points) to 5 s (294 irreducible k-points) on 4 vCPUs (AMD EPYC), summing to 14 s.", "Together these used 14 vCPU-minutes."]}}